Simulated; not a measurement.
{"formula": "InRu2O6", "space_group": "P-3m1", "property": "Bader charges", "method": {"name": "r²SCAN, with Bader's analysis of the density", "program": "our DFT code", "known_error": "In our tests on over 100 crystals, our DFT code's and VASP's mean charges of an element differed by 0.01 e in the median, and by about 0.3 e at most, in perchlorates, where our DFT code's match a calculation with all the electrons."}, "notes": ["Sites are numbered by element in the order of the structure's list, and are given only where an element's atoms differ by 0.05 e or more.", "A Bader charge is not an oxidation state: in a salt it's usually smaller, and in an alloy it also counts how the atoms share the space.", "Our own script averages the atoms' charges, and gives any maximum of the density on a bond between two like atoms of a non-metal or metalloid to those atoms.", "Electrons between the atoms, as in an electride, count as an atom's unless the density has a maximum there.", "The remaining notes are on the crystal's structure and ground state.", "Without a U, r²SCAN can turn an insulating oxide or halide with moments into a metal.", "r²SCAN can give a metal moments that are too large, or that the real one lacks, and can choose the wrong order."], "caution": "The crystal's structure or ground state is in some doubt; see the notes after the results.", "structure": {"cell": {"a": 8.752, "c": 4.908}, "sites": [["In", "1a", 0, 0, 0], ["In", "2d", "1/3", "2/3", 0.4813], ["Ru", "6g", 0.3581, 0, 0], ["O", "6i", 0.127, 0.873, 0.8086], ["O", "6i", 0.2228, 0.7772, 0.2052], ["O", "6i", 0.4492, 0.5508, 0.7385]], "relaxed_in": "r²SCAN", "starting_structure": "a calculated one from the Alexandria database"}, "values": {"mean_charges_e": {"In": 2.03, "Ru": 1.9, "O": -0.97}, "charges_of_unlike_sites_e": {"In1": 1.99, "In2": 2.05}, "mean_basin_volumes_Å3": {"In": 11.9, "Ru": 10.1, "O": 12.7}}, "ground_state": {"method": "r²SCAN", "program": "our DFT code", "energy_above_hull_meV_per_atom": 78, "magnetic_order": "antiferromagnetic"}, "notes_on_the_results": {"notes": ["The remaining notes are on the crystal's structure and ground state.", "The ground state leaves out spin–orbit coupling, which is strong on Ru, and can change or remove the moments, and with them the order and any gap."]}, "run_times": {"this_property": ["Our DFT code, r²SCAN single point with Bader charges (54 atoms, 144 k-points, spin-polarised): 81 s on 16 vCPUs (AMD EPYC)."]}}